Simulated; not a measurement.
{"formula": "ZnMn2O4", "space_group": "I4_1/amd", "property": "the optical frequencies, with the atoms that move in each", "method": {"name": "lattice dynamics at Γ, starting from the crystal as relaxed in PBE+D3", "program": "our DFT code", "run_in": "PBE+D3", "as_run": ["Our DFT code calculated the vibrations at Γ by perturbation theory in PBE+D3, for the relaxed crystal, in its magnetic order and averaged over that order's domains."], "in_general": "The harmonic frequencies at the zone centre of the primitive cell are calculated in the ground state's own method and magnetic order, for a metal or an insulator. They leave out the longitudinal shift, anharmonicity and the rest of the zone, so they can't show that a crystal is stable. Against 15 or more crystals' measurements, r²SCAN's and HSE06's highest frequency was typically 2 or 3% off, more if soft. Our DFT code gives the force constants, or VASP the forces on displaced atoms, from which our own scripts take them. The scripts impose the crystal's symmetry and the acoustic sum rule, and find the modes."}, "notes": ["Our DFT code calculated the vibrations at Γ by perturbation theory in PBE+D3, for the relaxed crystal, in its magnetic order and averaged over that order's domains."], "values": {"lowest_optical_vibration_at_Γ_in_cm⁻¹": 118, "highest_vibration_at_Γ_without_the_longitudinal_shift_in_cm⁻¹": 649}, "structure": {"origin_choice": 2, "cell": {"a": 5.709, "c": 9.338}, "sites": [["Zn", "4a", 0, 0.75, 0.125], ["Mn", "8d", 0, 0, 0.5], ["O", "16h", 0, 0.0246, 0.2545]], "relaxed_in": "PBE+D3", "starting_structure": "a measured one from the Crystallography Open Database"}, "notes_on_the_results": {"notes": ["Optical vibrations at Γ in cm⁻¹, each with the element that has the largest share of its kinetic energy: 118 (×2, 69% Mn), 144 (×2, 69% Mn), 156 (51% Zn), 158 (82% Zn), 160 (×2, 88% Zn), 181 (97% Mn), 214 (83% Mn), 225 (×2, 48% O), 252 (71% O), 256 (90% Mn), 272 (×2, 92% O), 284 (100% O), 329 (83% O), 340 (×2, 63% O), 344 (58% Mn), 350 (64% Mn), 381 (100% O), 396 (100% O), 415 (69% O), 453 (83% O), 474 (×2, 97% O), 482 (×2, 67% O), 505 (90% O), 562 (×2, 100% O), 582 (79% O), 588 (×2, 72% O), 608 (98% O), 639 (86% O), 649 (100% O). In a polar crystal these are the transverse frequencies.", "Each element's frequency in cm⁻¹, if one of its atoms moved in every primitive cell, all in step, with the other atoms held, as a root mean square over sites and directions: Zn 194, Mn 291 and O 445. The root mean square of all the frequencies at Γ, with the three acoustic ones as zero, is 378 cm⁻¹."]}, "run_times": {"this_calculation": ["Our DFT code, PBE+D3 DFPT Γ-point phonons with their ground state (14 atoms, 144 k-points, spin-polarised): 4.1 min on 16 vCPUs (AMD EPYC)."]}}